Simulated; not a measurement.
{"molecule": "AlH2(PH3)", "what": "The cross section and rate for the ionisation of dihydrido(phosphine)aluminium by electrons, with its polarisability, in the gas", "formula": "H5AlP", "ligands": {"PH3": "phosphine"}, "about": "Each species is calculated as one molecule in vacuum, in its lowest form found. Molecules are chosen to fill series, and some have never been made.", "series": ["The ions of MH2(PH3), in the gas", "The ions of Al(PH3)X2, in the gas", "The ions of AlH2L (L neutral), in the gas", "The ions of AlHₙ(PH3), in the gas"], "method": {"structure": "The lowest form found of the neutral, a doublet, from starts that the learned potential OrbMol-v2 proposed. It was relaxed in ωB97X-D3(BJ), in PySCF.", "cross_section": "The binary-encounter-Bethe (BEB) model of Kim and Rudd (Phys. Rev. A 50, 3954), a formula with no fitted constant, on the binding and kinetic energies of Hartree–Fock orbitals from PySCF 2.15.1. Those are in def2-TZVP. The level with the largest share (97%) of the orbital that ωB97X-D3(BJ)'s ion lacks is moved to ωB97M-V's vertical ionisation energy, as is any that lies above that, and the others keep Hartree–Fock's energies, which are often too deep. The rates depend strongly on those levels, so they're rougher than the peak. It's the total over all the ions that a collision gives, but leaves out excitation followed by autoionisation. Orbitals of like energies are listed together. Atoms beyond Ne have that basis uncontracted, and SBKJC core potentials, after Huo and Kim (Chem. Phys. Lett. 319, 576). Ionisation from those cores is left out.", "on_G₀W₀'s_levels": "The same sum, on ωB97X-D3(BJ)'s orbitals in that basis, with their binding energies from PySCF's G₀W₀ (density-fitted, by analytic continuation), and with no level moved. Each estimates a band of the photoelectron spectrum, without spin–orbit coupling, though beyond about 20 eV a real band often breaks up into satellites. Levels that DFT puts deeper than 40 eV only keep DFT's energies, and are marked so. A level's make-up is Löwdin's, in the free atoms' orbitals. Each spin has levels of its own, which only roughly stand for the ion's multiplets.", "dipole_and_polarisability": "ωB97M-V without its VV10 term, in PySCF, with all electrons in x2c-TZVPPall and diffuse functions. The polarisability is the electronic part alone, from the dipole in small static fields."}, "checks_against_measurements": ["On 13 measured peak cross sections of main-group molecules (etchants, CO2 and halides of Si, Ga, Ge and Sn), BEB on Hartree–Fock's levels is off by a mean of 1.54 Å² (20.6%), and it misses the limits that were set beforehand (20% in values, 50% in their differences, and 85% of those with the right sign). Its mean signed error is -9.8%, and its largest is 3.71 Å². Its differences between related molecules are 38% off, and 10 of the 11 that are clearly not zero have the right sign. On those 13, BEB on G₀W₀'s levels is off by 22.7%, and misses the limits too. On 7 more (alcohols, oxides of nitrogen and C2H2), which are too few to judge, the two are off by 12.5% and 20.6%, or 16.1% and 19.5% with a rough value for SiMe4.", "The rates, and the cross sections away from the peak, aren't checked.", "On 240 measured photoelectron bands up to 20 eV, of 50 small closed-shell molecules with no metal (matched in order), G₀W₀ is off by a mean of 0.24 eV (1.6%) and at most 1.0 eV, which passes the limit of 3% that was set beforehand. On 58 measured first bands of closed shells, many with heavy atoms, G₀W₀ is off by a mean of 0.15 eV (1.3%) and at most 0.5 eV, which passes the limit of 3% that was set beforehand. Radicals' aren't checked.", "On 16 measured polarisabilities (of hydrides, halides, three metallocenes and OsO4), ωB97M-V is off by a mean of 0.31 Å³ (3.6%), which passes the limit of 6% that was set beforehand, as do its trends. It had no case like this one, so this counts as unchecked."], "vertical_ionisation_energy_eV": {"ωB97M-V": 6.53, "PBE0-D3(BJ)": 6.75, "r²SCAN-D4": 6.84, "B2GP-PLYP-D3(BJ)": 6.59, "CCSD(T)": 6.63}, "Hartree–Fock_orbitals_[binding_eV,kinetic_eV,electrons]": [[6.9, 9.0, 1, "moved to the ionisation energy"], [10.9, 12.4, 2], [11.6, 14.2, 2], [14.8, 10.0, 1], [15.5, 9.7, 1], [15.9, 16.5, 4], [24.9, 9.9, 2]], "BEB_cross_section_Å²": {"8 eV": 0.539, "10 eV": 1.18, "12 eV": 1.89, "15 eV": 3.25, "20 eV": 5.55, "30 eV": 8.18, "50 eV": 9.51, "70 eV": 9.27, "100 eV": 8.4, "200 eV": 6.03, "500 eV": 3.28, "1000 eV": 1.93}, "its_peak": {"eV": 53, "Å²": 9.52}, "BEB_rate_coefficient_for_Maxwellian_electrons_m³_per_s": {"kT = 2 eV": {"value": 1.4e-15, "with_the_methods'_highest_and_lowest_ionisation_energies": [1.1e-15, 1.4e-15]}, "kT = 3 eV": {"value": 6.1e-15, "with_the_methods'_highest_and_lowest_ionisation_energies": [5.3e-15, 6.1e-15]}, "kT = 5 eV": {"value": 2.5e-14, "with_the_methods'_highest_and_lowest_ionisation_energies": [2.3e-14, 2.5e-14]}, "kT = 10 eV": {"value": 9.2e-14, "with_the_methods'_highest_and_lowest_ionisation_energies": [8.8e-14, 9.2e-14]}}, "on_G₀W₀'s_levels": {"G₀W₀_levels_[binding_eV,kinetic_eV,electrons,make-up]": [[6.8, 9.4, 1, "65% Al 3p"], [10.4, 12.5, 1, "66% H 1s, 31% Al 3p"], [10.7, 12.6, 1, "66% H 1s, 31% Al 3p"], [11.2, 14.1, 2, "36% H 1s, 35% P 3p"], [14.0, 9.7, 1, "35% P 3p, 31% Al 3s"], [14.5, 10.3, 1, "33% P 3p, 32% H 1s"], [15.1, 16.4, 4, "49% H 1s, 46% P 3p"], [22.3, 10.0, 2, "57% P 3s, 35% H 1s"]], "BEB_cross_section_Å²": {"8 eV": 0.386, "10 eV": 0.977, "12 eV": 1.81, "15 eV": 3.28, "20 eV": 5.86, "30 eV": 8.7, "50 eV": 10.1, "70 eV": 9.78, "100 eV": 8.84, "200 eV": 6.33, "500 eV": 3.43, "1000 eV": 2.01}, "its_peak": {"eV": 52, "Å²": 10.1}, "BEB_rate_coefficient_for_Maxwellian_electrons_m³_per_s": {"kT = 2 eV": 1.2e-15, "kT = 3 eV": 5.7e-15, "kT = 5 eV": 2.5e-14, "kT = 10 eV": 9.6e-14}, "agreement": "Its first level, at 6.80 eV, is 4% above ωB97M-V's vertical ionisation energy. Its peak is 6% above that on Hartree–Fock's levels, and its rate at kT = 3 eV is 6% below theirs."}, "in_ωB97M-V": {"dipole_moment_D": 3.69, "mean_polarisability_Å³": 12.0}, "atoms_in_ωB97X-D3(BJ)_Å": "Al 0.000 0.000 0.000; H -0.402 -1.361 0.733; H 0.070 1.371 0.816; P 2.411 -0.412 -0.291; H 3.348 -0.611 0.746; H 2.730 -1.530 -1.080; H 3.101 0.579 -1.010", "run_times": ["ωB97X-D3(BJ) relaxations of a neutral species, with its vibrations, and its single points in four functionals and with spin–orbit coupling, and its ions at that structure, its Hartree–Fock orbitals and its dipole in small fields, in PySCF (7 atoms): 192 s on 4 vCPUs (AMD EPYC).", "ωB97X-D3(BJ) single points of a neutral and its cation, with the neutral's Hartree–Fock orbitals and G0W0 levels, in PySCF (7 atoms): 33 s on 4 vCPUs (Intel Xeon)."]}